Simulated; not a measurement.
{"formula": "Li4(OH)3Cl", "space_group": "P2_1/m", "property": "relaxed structure and formation energy", "method": {"name": "r²SCAN", "program": "dft", "known_error": "On oxides and halides in our tests, it missed measured formation enthalpies by 0.07 eV per atom and volumes by 1% on average. Its competing phases and elements may have used one too. Put on one zero, their energies agreed within 0.13 meV per atom in nine of ten, but about one magnetic run in fifty ended in another state."}, "notes": ["A learned potential took the relaxation's first steps, and DFT finished it. No distortion of lower symmetry was looked for, except any that an order of spins or orbitals brings, so the crystal may be unstable against one.", "The hull is built from a list of measured and predicted phases of these elements, in the same method. Most of those were relaxed by a learned potential and then loosely by DFT, which in a few left the potential's cell as it was.", "The formation energy leaves out zero-point energy, which matters with so much hydrogen.", "A label such as Li1 counts that element's sites, in the structure's order.", "The formation energy is relative to bcc Li, O₂ molecules, H₂ molecules and Cl₂ molecules.", "Our list of phases has no other structure of this formula, so none was compared.", "The gap in r²SCAN is typically 20 to 30% too narrow, by our tests."], "values": {"formation_energy_eV_per_atom": -1.731, "energy_above_hull_meV_per_atom": 0, "cohesive_energy_eV_per_atom": 3.83, "band_gap_eV": 5.38, "gap_is_direct": true, "least_direct_gap_eV": 5.38, "density_g_per_cm3": 1.57, "volume_Å3_per_atom": 11.0, "magnetic_order": "none", "dimensions_of_bonding": 3, "is_polar": false, "nearest_neighbours_Å": {"O–H": 0.96, "Li–O": 1.92, "Li–Cl": 2.39}, "neighbours": {"Li1": "3 O (2 at 1.94 and 1 at 1.95 Å), 1 Li at 2.39 Å and 1 Cl at 2.51 Å [LiO₃Cl, with angles of 98, 113 and 132°]", "Li2": "3 O (2 at 1.93 and 1 at 1.94 Å), 3 Li (1 at 2.39 and 2 at 2.44 Å) and 1 Cl at 2.39 Å [LiO₃Cl, with angles of 99, 100, 111 and 131°]", "Li3": "3 O (1 at 1.92, 1 at 1.93 and 1 at 1.95 Å), 2 Li at 2.44 and 2.46 Å and 1 Cl at 2.46 Å [LiO₃Cl tetrahedron, angles 100 to 121°]", "O1 and O2": "1 H at 0.96 Å and 4 Li at 1.92 to 1.95 Å", "H1 and H2": "1 O at 0.96 Å, facing 1 Cl at 2.50 to 2.63 Å (O–H···Cl 157 to 165°)", "Cl": "4 Li (1 at 2.39, 2 at 2.46 and 1 at 2.51 Å)"}, "lowest_mixture_of_other_formulas": [{"formula": "LiOH", "space_group": "P4_2/mbc", "share_of_atoms": 0.545, "formation_energy_eV_per_atom": -1.644, "structure_is_from": "our own calculations"}, {"formula": "Li2(OH)Cl", "space_group": "Pnma", "share_of_atoms": 0.455, "formation_energy_eV_per_atom": -1.82, "structure_is_from": "the Materials Project"}], "energy_above_that_mixture_meV_per_atom": -8}, "structure": {"cell": {"a": 5.345, "b": 7.342, "c": 6.177, "beta": 93.39}, "sites": [["Li", "2e", 0.0696, 0.25, 0.419], ["Li", "2e", 0.3933, 0.25, 0.1693], ["Li", "4f", 0.3516, 0.5162, 0.6435], ["O", "2e", 0.751, 0.25, 0.2483], ["O", "4f", 0.2864, 0.0499, 0.3443], ["H", "2e", 0.8361, 0.25, 0.115], ["H", "4f", 0.187, 0.5384, 0.2625], ["Cl", "2e", 0.1733, 0.25, 0.8207]], "relaxed_in": "r²SCAN", "before_relaxation": {"source": "a calculated one from the Materials Project", "space_group": "P2_1/m", "cell": {"a": 5.512, "b": 7.552, "c": 6.338, "beta": 94.38}, "sites": [["Li", "2e", 0.0719, 0.25, 0.4178], ["Li", "2e", 0.3905, 0.25, 0.1683], ["Li", "4f", 0.3533, 0.5155, 0.6431], ["O", "2e", 0.7483, 0.25, 0.2541], ["O", "4f", 0.2894, 0.0549, 0.347], ["H", "2e", 0.8214, 0.25, 0.119], ["H", "4f", 0.1917, 0.5358, 0.2716], ["Cl", "2e", 0.1782, 0.25, 0.8176]]}}, "notes_on_the_results": {"notes": ["Through its 3 O and 1 Cl, each Li shares edges with 3 Li, and corners with 6 Li (Li–O/Cl–Li 94 to 163°).", "No moments survive from a start with parallel spins.", "The band gap is direct, at Γ."]}, "run_times": {"relaxation_and_ground_state": ["The learned potential PET-MAD, first guess at the structure, which DFT may not use (22 atoms): 16 s on 4 vCPUs (Intel Xeon).", "r²SCAN single point (22 atoms, 45 k-points, spin-polarised): 10 s on 4 vCPUs (AMD EPYC).", "r²SCAN single point (22 atoms, 160 k-points): 8 s on 16 vCPUs (AMD EPYC).", "r²SCAN relaxation (22 atoms, 45 k-points, 6 steps): 7 s on 16 vCPUs (AMD EPYC).", "r²SCAN single point with band energies (22 atoms, 45 k-points, bands at 95 k-points): 7 s on 16 vCPUs (AMD EPYC).", "r²SCAN single point with band energies (22 atoms, 45 k-points, bands at 5 k-points): 6 s on 4 vCPUs (AMD EPYC).", "Together these used 8.0 vCPU-minutes."]}}